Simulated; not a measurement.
{"material": "AlN/Al₀.₃₁₂₅Ga₀.₆₈₇₅N on GaN(0001)", "family": "junctions of wurtzite nitrides and oxides", "design": {"substrate": "GaN", "face": "0001", "first": "AlN", "second": "Al0.3125Ga0.6875N"}, "junction": "AlN/Al₀.₃₁₂₅Ga₀.₆₈₇₅N on GaN(0001)", "substrate": "GaN", "face": "0001", "method": "VASP. Each layer is strained to the substrate's lattice and relaxed in r²SCAN+rVV10. Its band edges are HSE06's, plus the shift that spin–orbit coupling gives the valence edge in r²SCAN. A superlattice of the two, relaxed in r²SCAN, lines them up. An alloy's conduction edge is the centre of its lowest unfolded valley.", "check_against_measurements": {"summary": "Against ten measured wurtzite junctions, all with GaN or ZnO as one side, changes in the barrier for holes were worse than predicting none. That comes from ScAlN on GaN, which missed a second-hand value (Jin et al., 2020, as quoted by Lonergan et al., 2026) by 0.79 eV. Our DFT code gives the same barrier within 0.01, and the cause is unchecked. Scandium was left out of these rules after that was seen. The other nine missed by 0.07 on average, where their measured barriers average only 0.11 and none is over 0.25, so they miss the bar too. Of four barriers for electrons, two came out at about half the measured value, and one at over twice it. Larger barriers are unchecked, and the gaps weren't scored.", "properties": {"barrier for electrons": {"bar": "missed, with only four measured junctions against the six needed, which were 0.18 eV off on barriers that average 0.33", "least_change_taken_as_resolved": "0.35 eV"}, "barrier for holes": {"bar": "missed, with an error in a change of 0.25 eV, or 0.09 without one junction with scandium, where predicting no change has 0.17 and the bar is half of that", "least_change_taken_as_resolved": "0.35 eV"}}, "failed": {"barrier for holes, counting one junction with scandium, which was then left out of the family": "an error in a change of 0.25 eV, against a bar of 0.09 and 0.17 for predicting no change"}}, "limits": "The atoms are at rest and the interfaces abrupt. Each layer is taken as coherent and uniform, whether or not it could be grown so. This method's gaps are mostly too small, by up to about 0.3 eV in cubic III–V compounds, 0.5 in cubic II–VI ones and 0.9 in ZnO, so it can close a narrow gap that is really open. On this polar face the layers' polarisation gives them fields. The barriers are the steps at the interfaces, without those. An alloy's small cell can split its top valence bands without any strain, which lifts its valence edge. The small cell also mixes the valleys, so the conduction edge can lie 0.3 eV above the cell's lowest level, and is then uncertain by about 0.1. The line-up is the mean over two cuts of the alloy's cell, of which the first is shown.", "definition": "A barrier is the step in energy that a carrier meets in passing from the first layer into the second, as the mean of the superlattice's two interfaces. For electrons it is the second layer's conduction edge less the first's, and for holes the first layer's valence edge less the second's.", "barriers_eV": {"HSE06": {"electrons": -1.009, "holes": -0.275}, "HSE06 with spin–orbit coupling": {"electrons": -1.009, "holes": -0.276}}, "alignment_as_calculated": "of type I, with both carriers in the second layer, though its smaller barrier is near enough to zero for the method's error to change the type", "fields_along_0001_in_the_superlattices_layers_MV_per_cm": [4.8, -4.5], "first_layer": {"material": "AlN", "cell": "four atoms", "unstrained_a_by_Vegards_law_A": 3.102, "mean_strain_in_plane_percent": 2.58, "strain_along_growth_axis_percent": -1.56, "mean_tensile_stress_in_plane_GPa": 11.5, "mean_bond_lengths_A": {"Al–N": 1.913}, "band_gap_eV": {"HSE06": 5.08, "HSE06 with spin–orbit coupling": 5.08}, "HSE06_valleys_above_conduction_edge_eV": {"Γ": [0.0], "U": [1.04, 1.04, 1.04], "K": [1.26], "M": [1.55, 1.55, 1.55]}, "r2SCAN_splitting_of_top_two_valence_bands_eV": 0.531, "structure_before_relaxing": {"cell_A": [[3.182, 0.0, 0.0], [-1.591, 2.756, 0.0], [0.0, 0.0, 4.895]], "symbols": ["Al", "N", "Al", "N"], "positions_A": [[0.0, 1.837, 1.224], [0.0, 1.837, 3.059], [1.591, 0.919, 3.671], [1.591, 0.919, 0.612]]}, "structure_after_relaxing": {"cell_A": [[3.182, 0.0, 0.0], [-1.591, 2.756, 0.0], [0.0, 0.0, 4.892]], "symbols": ["Al", "N", "Al", "N"], "positions_A": [[0.0, 1.837, 1.189], [-0.0, 1.837, 3.092], [1.591, 0.919, 3.635], [1.591, 0.919, 0.646]]}}, "second_layer": {"material": "Al0.3125Ga0.6875N", "cell": "one special quasirandom structure of 32 atoms", "unstrained_a_by_Vegards_law_A": 3.157, "mean_strain_in_plane_percent": 0.79, "strain_along_growth_axis_percent": -0.25, "mean_tensile_stress_in_plane_GPa": 3.8, "mean_bond_lengths_A": {"Al–N": 1.904, "Ga–N": 1.953}, "band_gap_eV": {"HSE06": 3.796, "HSE06 with spin–orbit coupling": 3.795}, "HSE06_valleys_above_conduction_edge_eV": {"Γ": [0.0], "U": [1.82, 1.82, 1.81], "K": [2.54], "M": [2.58, 2.58, 2.59]}, "r2SCAN_splitting_of_top_two_valence_bands_by_strain_and_the_cells_low_symmetry_eV": 0.028, "structure_before_relaxing": {"cell_A": [[6.364, 0.0, 0.0], [-3.182, 5.511, 0.0], [0.0, 0.0, 10.182]], "symbols": ["Al", "N", "Ga", "N", "Al", "N", "Ga", "N", "Al", "N", "Ga", "N", "Ga", "N", "Ga", "N", "Ga", "N", "Al", "N", "Ga", "N", "Ga", "N", "Al", "N", "Ga", "N", "Ga", "N", "Ga", "N"], "positions_A": [[0.0, 1.837, 1.273], [0.0, 1.837, 3.182], [1.591, 0.919, 3.818], [1.591, 0.919, 0.636], [0.0, 1.837, 6.364], [0.0, 1.837, 8.273], [1.591, 0.919, 8.909], [1.591, 0.919, 5.727], [-1.591, 4.593, 1.273], [-1.591, 4.593, 3.182], [0.0, 3.674, 3.818], [0.0, 3.674, 0.636], [-1.591, 4.593, 6.364], [-1.591, 4.593, 8.273], [0.0, 3.674, 8.909], [0.0, 3.674, 5.727], [3.182, 1.837, 1.273], [3.182, 1.837, 3.182], [4.773, 0.919, 3.818], [4.773, 0.919, 0.636], [3.182, 1.837, 6.364], [3.182, 1.837, 8.273], [4.773, 0.919, 8.909], [4.773, 0.919, 5.727], [1.591, 4.593, 1.273], [1.591, 4.593, 3.182], [3.182, 3.674, 3.818], [3.182, 3.674, 0.636], [1.591, 4.593, 6.364], [1.591, 4.593, 8.273], [3.182, 3.674, 8.909], [3.182, 3.674, 5.727]]}, "structure_after_relaxing": {"cell_A": [[6.364, 0.0, 0.0], [-3.182, 5.511, 0.0], [0.0, 0.0, 10.204]], "symbols": ["Al", "N", "Ga", "N", "Al", "N", "Ga", "N", "Al", "N", "Ga", "N", "Ga", "N", "Ga", "N", "Ga", "N", "Al", "N", "Ga", "N", "Ga", "N", "Al", "N", "Ga", "N", "Ga", "N", "Ga", "N"], "positions_A": [[-0.003, 1.836, 1.273], [-0.037, 1.817, 3.164], [1.582, 0.918, 3.806], [1.553, 0.902, 0.685], [-0.005, 1.835, 6.351], [-0.003, 1.839, 8.25], [1.581, 0.923, 8.928], [1.556, 0.937, 5.763], [-1.589, 4.593, 1.259], [-1.589, 4.595, 3.149], [-0.0, 3.672, 3.796], [0.002, 3.67, 0.707], [-1.587, 4.592, 6.366], [-1.588, 4.591, 8.317], [0.002, 3.665, 8.939], [0.001, 3.634, 5.753], [3.185, 1.833, 1.273], [3.216, 1.814, 3.225], [4.781, 0.917, 3.802], [4.812, 0.899, 0.68], [3.189, 1.832, 6.354], [3.184, 1.836, 8.313], [4.782, 0.921, 8.93], [4.812, 0.937, 5.706], [1.589, 4.596, 1.271], [1.587, 4.636, 3.169], [3.181, 3.681, 3.795], [3.179, 3.713, 0.695], [1.589, 4.599, 6.356], [1.588, 4.593, 8.307], [3.18, 3.676, 8.939], [3.183, 3.677, 5.742]]}}, "superlattice_before_relaxing": {"cell_A": [[6.364, 0.0, 0.0], [-3.182, 5.511, 0.0], [0.0, 0.0, 29.983]], "symbols": ["Al", "N", "Al", "N", "Al", "N", "Al", "N", "Al", "N", "Al", "N", "Al", "N", "Al", "N", "Al", "N", "Al", "N", "Al", "N", "Al", "N", "Al", "N", "Al", "N", "Al", "N", "Al", "N", "Al", "N", "Al", "N", "Al", "N", "Al", "N", "Al", "N", "Al", "N", "Al", "N", "Al", "N", "Al", "N", "Ga", "N", "Al", "N", "Ga", "N", "Al", "N", "Ga", "N", "Ga", "N", "Ga", "N", "Ga", "N", "Al", "N", "Ga", "N", "Ga", "N", "Al", "N", "Ga", "N", "Ga", "N", "Ga", "N", "Al", "N", "Ga", "N", "Al", "N", "Ga", "N", "Ga", "N", "Al", "N", "Al", "N", "Ga", "N"], "positions_A": [[0.0, 1.837, 1.189], [0.0, 1.837, 3.092], [1.591, 0.919, 3.635], [1.591, 0.919, 0.646], [0.0, 1.837, 6.081], [0.0, 1.837, 7.984], [1.591, 0.919, 8.528], [1.591, 0.919, 5.538], [0.0, 1.837, 10.974], [0.0, 1.837, 12.877], [1.591, 0.919, 13.42], [1.591, 0.919, 10.431], [-1.591, 4.593, 1.189], [-1.591, 4.593, 3.092], [0.0, 3.674, 3.635], [0.0, 3.674, 0.646], [-1.591, 4.593, 6.081], [-1.591, 4.593, 7.984], [0.0, 3.674, 8.528], [0.0, 3.674, 5.538], [-1.591, 4.593, 10.974], [-1.591, 4.593, 12.877], [0.0, 3.674, 13.42], [0.0, 3.674, 10.431], [3.182, 1.837, 1.189], [3.182, 1.837, 3.092], [4.773, 0.919, 3.635], [4.773, 0.919, 0.646], [3.182, 1.837, 6.081], [3.182, 1.837, 7.984], [4.773, 0.919, 8.528], [4.773, 0.919, 5.538], [3.182, 1.837, 10.974], [3.182, 1.837, 12.877], [4.773, 0.919, 13.42], [4.773, 0.919, 10.431], [1.591, 4.593, 1.189], [1.591, 4.593, 3.092], [3.182, 3.674, 3.635], [3.182, 3.674, 0.646], [1.591, 4.593, 6.081], [1.591, 4.593, 7.984], [3.182, 3.674, 8.528], [3.182, 3.674, 5.538], [1.591, 4.593, 10.974], [1.591, 4.593, 12.877], [3.182, 3.674, 13.42], [3.182, 3.674, 10.431], [-0.003, 1.836, 15.95], [-0.037, 1.817, 17.842], [1.582, 0.918, 18.484], [1.553, 0.902, 15.363], [-0.005, 1.835, 21.028], [-0.003, 1.839, 22.927], [1.581, 0.923, 23.605], [1.556, 0.937, 20.44], [-1.589, 4.593, 15.937], [-1.589, 4.595, 17.826], [-0.0, 3.672, 18.473], [0.002, 3.67, 15.384], [-1.587, 4.592, 21.043], [-1.588, 4.591, 22.994], [0.002, 3.665, 23.616], [0.001, 3.634, 20.43], [3.185, 1.833, 15.95], [3.216, 1.814, 17.902], [4.781, 0.917, 18.48], [4.812, 0.899, 15.357], [3.189, 1.832, 21.031], [3.184, 1.836, 22.99], [4.782, 0.921, 23.607], [4.812, 0.937, 20.383], [1.589, 4.596, 15.948], [1.587, 4.636, 17.847], [3.181, 3.681, 18.472], [3.179, 3.713, 15.373], [1.589, 4.599, 21.033], [1.588, 4.593, 22.984], [3.18, 3.676, 23.617], [3.183, 3.677, 20.419], [-0.003, 1.836, 26.154], [-0.037, 1.817, 28.046], [1.582, 0.918, 28.688], [1.553, 0.902, 25.567], [-1.589, 4.593, 26.141], [-1.589, 4.595, 28.03], [-0.0, 3.672, 28.677], [0.002, 3.67, 25.588], [3.185, 1.833, 26.154], [3.216, 1.814, 28.106], [4.781, 0.917, 28.684], [4.812, 0.899, 25.562], [1.589, 4.596, 26.152], [1.587, 4.636, 28.051], [3.181, 3.681, 28.676], [3.179, 3.713, 25.577]]}, "superlattice_after_relaxing": {"cell_A": [[6.364, 0.0, 0.0], [-3.182, 5.511, 0.0], [0.0, 0.0, 29.983]], "symbols": ["Al", "N", "Al", "N", "Al", "N", "Al", "N", "Al", "N", "Al", "N", "Al", "N", "Al", "N", "Al", "N", "Al", "N", "Al", "N", "Al", "N", "Al", "N", "Al", "N", "Al", "N", "Al", "N", "Al", "N", "Al", "N", "Al", "N", "Al", "N", "Al", "N", "Al", "N", "Al", "N", "Al", "N", "Al", "N", "Ga", "N", "Al", "N", "Ga", "N", "Al", "N", "Ga", "N", "Ga", "N", "Ga", "N", "Ga", "N", "Al", "N", "Ga", "N", "Ga", "N", "Al", "N", "Ga", "N", "Ga", "N", "Ga", "N", "Al", "N", "Ga", "N", "Al", "N", "Ga", "N", "Ga", "N", "Al", "N", "Al", "N", "Ga", "N"], "positions_A": [[-0.005, 1.835, 1.186], [-0.003, 1.836, 3.084], [1.591, 0.92, 3.641], [1.588, 0.916, 0.652], [0.0, 1.837, 6.098], [0.0, 1.837, 7.994], [1.591, 0.918, 8.553], [1.591, 0.92, 5.538], [-0.0, 1.839, 11.003], [0.0, 1.84, 12.898], [1.588, 0.918, 13.457], [1.591, 0.918, 10.449], [-1.591, 4.592, 1.197], [-1.59, 4.592, 3.091], [0.001, 3.674, 3.643], [-0.001, 3.675, 0.646], [-1.592, 4.593, 6.096], [-1.592, 4.593, 7.993], [-0.0, 3.674, 8.55], [0.001, 3.674, 5.54], [-1.59, 4.592, 11.006], [-1.589, 4.591, 12.902], [0.001, 3.673, 13.464], [-0.001, 3.674, 10.445], [3.188, 1.834, 1.179], [3.185, 1.835, 3.08], [4.772, 0.919, 3.646], [4.776, 0.916, 0.596], [3.182, 1.837, 6.098], [3.182, 1.837, 7.995], [4.773, 0.919, 8.552], [4.773, 0.919, 5.541], [3.182, 1.837, 11.008], [3.181, 1.838, 12.906], [4.776, 0.916, 13.453], [4.772, 0.919, 10.448], [1.591, 4.599, 1.186], [1.59, 4.596, 3.084], [3.181, 3.673, 3.641], [3.182, 3.678, 0.651], [1.591, 4.593, 6.098], [1.591, 4.593, 7.994], [3.182, 3.674, 8.552], [3.181, 3.674, 5.538], [1.59, 4.592, 11.003], [1.589, 4.591, 12.898], [3.18, 3.677, 13.458], [3.182, 3.674, 10.449], [-0.003, 1.836, 15.929], [-0.036, 1.816, 17.831], [1.581, 0.918, 18.464], [1.556, 0.9, 15.351], [-0.005, 1.836, 21.011], [-0.003, 1.839, 22.919], [1.582, 0.924, 23.59], [1.555, 0.937, 20.433], [-1.589, 4.593, 15.922], [-1.589, 4.595, 17.819], [0.0, 3.67, 18.452], [0.002, 3.673, 15.369], [-1.586, 4.593, 21.026], [-1.588, 4.591, 22.989], [0.003, 3.665, 23.599], [0.001, 3.634, 20.422], [3.185, 1.834, 15.936], [3.216, 1.815, 17.897], [4.782, 0.917, 18.461], [4.808, 0.897, 15.343], [3.19, 1.832, 21.012], [3.185, 1.835, 22.983], [4.782, 0.921, 23.592], [4.813, 0.938, 20.374], [1.589, 4.596, 15.932], [1.588, 4.635, 17.839], [3.181, 3.681, 18.454], [3.18, 3.714, 15.354], [1.589, 4.6, 21.014], [1.588, 4.594, 22.977], [3.18, 3.676, 23.598], [3.183, 3.677, 20.413], [-0.003, 1.837, 26.142], [-0.037, 1.817, 28.046], [1.584, 0.916, 28.668], [1.552, 0.903, 25.564], [-1.59, 4.593, 26.122], [-1.591, 4.594, 28.019], [-0.0, 3.675, 28.658], [0.003, 3.669, 25.584], [3.185, 1.835, 26.138], [3.216, 1.817, 28.101], [4.778, 0.915, 28.667], [4.812, 0.9, 25.558], [1.589, 4.596, 26.135], [1.589, 4.636, 28.041], [3.18, 3.682, 28.665], [3.179, 3.713, 25.569]]}, "run_times": ["r²SCAN+rVV10 relaxation of a strained layer in VASP, 2 runs (4 to 32 atoms): 103 to 610 s each on 16 vCPUs (AMD EPYC).", "r²SCAN and HSE06 levels of a strained layer in VASP, 2 runs (4 to 32 atoms): 64 to 1,461 s each on 16 vCPUs (AMD EPYC, Intel Xeon).", "r²SCAN levels of a strained layer, without and with spin–orbit coupling, in VASP, 2 runs (4 to 32 atoms): 24 to 455 s each on 16 vCPUs (AMD EPYC, Intel Xeon).", "r²SCAN relaxation of the superlattice in VASP, 2 runs (96 atoms): 505 to 3,716 s each on 60 vCPUs (AMD EPYC)."]}